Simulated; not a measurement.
{"formula": "CuC2N3", "space_group": "Cmcm", "property": "quasiparticle band gap", "method": {"name": "G₀W₀ from r²SCAN with the DFT code's correction for the incomplete basis, without phonons or spin–orbit coupling, but for the values that name the coupling", "program": "The DFT code, with the basis correction from", "known_error": "In our tests on 40 compounds of Cu, G₀W₀ from r²SCAN with the basis correction and the self-energy's diagonal alone missed 26 measured band gaps by 0.3 eV on average (by 14% in the median) and by 0.8 at worst, and was too wide in 6 and too narrow in 20. It lay from 0.19 eV below to 0.78 eV above the 14 measured optical gaps, which excitons can lower, and differed from them by 7% in the median. Spin–orbit coupling was included in those tests."}, "notes": ["For the gap with spin–orbit coupling, each band edge is moved as the coupling moves it in r²SCAN.", "Excitons absorb light below this gap: by some tens of meV in a covalent semiconductor, by up to several tenths of an eV in an oxide, and by 1 to 4 eV where molecular ions or separate groups, such as NO₂⁻ or VO₄³⁻, hold them.", "Coordinates of k are in the reciprocal axes of the conventional cell."], "caution": "Some of these results are doubtful; see the notes after them.", "values": {"band_gap_eV": 4.1, "gap_type": "indirect", "valence_top_at": "near k = (0.67, 0, 0)", "conduction_bottom_at": "zone-boundary point k = (0.5, 0.5, 0)", "least_direct_gap_eV": 4.18, "least_direct_gap_at": "zone-boundary point k = (0.5, 0.5, 0)", "numerical_error_eV": 0.25, "quasiparticle_weight_at_valence_top": 0.69, "quasiparticle_weight_at_conduction_bottom": 0.8, "gap_between_the_same_states_in_r²SCAN_eV": 2.39, "gap_between_the_same_states_with_bare_exchange_eV": null, "band_gap_with_spin_orbit_eV": 4.08, "least_direct_gap_with_spin_orbit_eV": 4.15}, "structure": {"cell": {"a": 3.37, "b": 5.791, "c": 15.611}, "sites": [["Cu", "4a", 0, 0, 0], ["C", "8f", 0, 0.1842, 0.1767], ["N", "4c", 0, 0.2846, 0.25], ["N", "8f", 0, 0.1197, 0.1059]], "relaxed_in": "r²SCAN+rVV10", "starting_structure": "a calculated one from the Materials Cloud three-dimensional crystals database, as copied in the data set Massive Atomic Diversity"}, "ground_state": {"method": "r²SCAN+rVV10", "program": "dft", "energy_above_hull_meV_per_atom": 346, "band_gap_eV": 2.29, "magnetic_order": "none"}, "notes_on_the_results": {"notes": ["G₀W₀ starts from r²SCAN without rVV10, whose gap on this structure is 2.32 eV.", "In r²SCAN+rVV10 the valence-band top is at the zone-boundary point k = (0, 1, 0), where G₀W₀'s band is too near its own top to tell which is higher.", "On 60 k-points, with the screening and the empty bands cut off at 100 eV, G₀W₀'s gap is an unconverged 3.44 eV between the final edge states. Extrapolating the mesh, from 36 and 60 points, changes that by +0.04 eV. The DFT code's own correction for the incomplete basis, taken from two further runs on that finer mesh, one without it and one with it and with the program's own choice of bands and screening cutoff, changes it by +0.61 eV. An edge lies between the mesh's points, where the correction is interpolated. The numerical error is about ±0.25 eV, mostly from the basis. The basis's share of that error isn't measured for this crystal, but is taken as 40% of the correction, and at least 0.25 eV.", "An edge lies at a k-point that only the coarser mesh has, so the gap with bare exchange isn't given.", "The compact d levels of Cu converge very slowly with the basis in GW, so where they form a band edge, the gap rests on the DFT code's correction for that basis, and may be off by a few tenths of an eV.", "As is usual, this G₀W₀ takes only the self-energy's diagonal, and linearises the quasiparticle equation. The weights Z are from the runs without the basis correction.", "The DFT code gives the quasiparticle levels and their correction for the basis, and our own scripts extrapolate them in k-points and interpolate them onto a denser mesh of k-points."]}, "run_times": {"this_property": ["G₀W₀@r²SCAN quasiparticle energies with their ground state (12 atoms, 36 k-points, 388 bands, 100 eV screening cutoff): 29 s on 4 vCPUs (AMD EPYC).", "G₀W₀@r²SCAN quasiparticle energies with their ground state (12 atoms, 60 k-points, 388 bands, 100 eV screening cutoff): 20 s on 16 vCPUs (AMD EPYC).", "r²SCAN+rVV10 single point with band energies (12 atoms, 60 k-points, bands at 25 k-points): 9 s on 4 vCPUs (AMD EPYC).", "G₀W₀@r²SCAN quasiparticle energies without the basis correction, with their ground state (12 atoms, 60 k-points, 388 bands, 100 eV screening cutoff): 70 s on 4 vCPUs (Intel Xeon).", "G₀W₀@r²SCAN quasiparticle energies with the basis correction, with their ground state (12 atoms, 60 k-points, 253 bands, 100 eV screening cutoff): 73 s on 4 vCPUs (Intel Xeon).", "r²SCAN single point, 2 runs (12 atoms): 7 s (288 k-points) and 9 s (60 k-points) on 4 vCPUs.", "r²SCAN single point with band energies, 2 runs (12 atoms, 60 k-points): 5 s (bands at 12 k-points) and 13 s (bands at 106 k-points) on 4 vCPUs (Intel Xeon 6975P-C).", "r²SCAN+SOC single point with band energies (12 atoms, 60 k-points, with a search for the band edges over many further k-points): 19 s on 16 vCPUs (AMD EPYC).", "Together these used 25 vCPU-minutes."]}}